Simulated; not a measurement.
{"formula": "HgSb2S4", "space_group": "C2/m", "property": "Bader charges", "method": {"name": "r²SCAN+rVV10, with Bader's analysis of the density", "program": "our DFT code", "known_error": "In our tests on over 100 crystals, our DFT code's and VASP's mean charges of an element differed by 0.01 e in the median, and by about 0.3 e at most, in perchlorates, where our DFT code's match a calculation with all the electrons."}, "notes": ["Sites are numbered by element in the order of the structure's list, and are given only where an element's atoms differ by 0.05 e or more.", "A Bader charge is not an oxidation state: in a salt it's usually smaller, and in an alloy it also counts how the atoms share the space.", "Our own script averages the atoms' charges, and gives any maximum of the density on a bond between two like atoms of a non-metal or metalloid to those atoms.", "The values leave out spin–orbit coupling.", "The remaining notes are on the crystal's structure and ground state.", "The gap in r²SCAN+rVV10 is typically 20 to 30% too narrow, by our tests."], "values": {"mean_charges_e": {"Hg": 0.57, "Sb": 1.29, "S": -0.79}, "charges_of_unlike_sites_e": {"S1": -0.71, "S2": -0.72, "S3": -0.87, "S4": -0.85}, "mean_basin_volumes_Å3": {"Hg": 24.0, "Sb": 22.1, "S": 26.6}}, "structure": {"cell": {"a": 14.534, "b": 3.938, "c": 13.705, "beta": 116.98}, "sites": [["Hg", "2a", 0, 0, 0], ["Hg", "2c", 0, 0, 0.5], ["Sb", "4i", 0.2315, 0, 0.3698], ["Sb", "4i", 0.3462, 0, 0.1307], ["S", "4i", 0.0115, 0, 0.8332], ["S", "4i", 0.1543, 0, 0.6645], ["S", "4i", 0.3071, 0, 0.9354], ["S", "4i", 0.3624, 0, 0.565]], "relaxed_in": "r²SCAN+rVV10", "starting_structure": "a calculated one from the Open Quantum Materials Database"}, "ground_state": {"method": "r²SCAN+rVV10", "program": "our DFT code", "energy_above_hull_meV_per_atom": 2, "magnetic_order": "none"}, "run_times": {"this_property": ["Our DFT code, r²SCAN+rVV10 single point with Bader charges (14 atoms, 135 k-points): 11 s on 16 vCPUs (AMD EPYC)."]}}